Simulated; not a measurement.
{"series": "A free film of a compound in the phase non-polar orthorhombic (Pbcn) with (001) faces, 6 layers of cations thick, at its crystal's own lattice, with 1 × (H2O taken up) on each face of the cell", "what_changes": "the compound", "about": "These values are gathered from the members' own records, and the series may have further members that aren't given here. A pair of members is compared in the methods that have both. The methods disagree on it if two put it in opposite orders, each by more than any stated margin, and it's otherwise too close to tell if one is within that margin. Signs are counted likewise. A percentage is null where the mean size is within the margin. Agreement between methods doesn't show that they're right.", "quantities": [{"quantity": "the mean surface energy of its two faces, against free H2O at 0 K, in J/m²", "methods_and_checks": ["Single points, in VASP unless another code is named, on r²SCAN+rVV10 structures that the learned potential PET-MAD searched, at 0 K with static nuclei. One-shot HSE06 is HSE06's energy and levels on r²SCAN+rVV10's orbitals, without self-consistency. r²SCAN+rVV10's adsorption energies of water, with no vibrations, against 10 heats measured on oxides' powders: 39% off on average (our mark is 25%), and 10 are too large in size; the changes between them are 59% off (mark 50%), and 26 of 33 go the right way. This missed our marks. r²SCAN+rVV10's adsorption energies of water and ammonia, with no vibrations, against 6 from thermal desorption off single faces of TiO2 and MgO: 24% off on average (our mark is 25%), and 5 are too large in size; the changes between them are 40% off (mark 50%), and 6 of 6 go the right way. This met our marks. r²SCAN+rVV10's surface energies with water, against 7 measured on powders: 62% off on average (our mark is 25%), and 0 are too large in size; the changes between them are 92% off (mark 50%), and 13 of 17 go the right way. This missed our marks. A search with twice the effort, from another seed, found a lower form, by over 0.02 J/m², in 3 of 34 films with an ending or moved ions that keep their phase. The largest gain was 0.09 J/m², or 8% of their mean surface energy. The records give the forms so found, but a film with no such start may have missed as much."], "members": [{"member": "HfO2", "r²SCAN+rVV10": 0.899, "r²SCAN": 0.753, "PBEsol": 0.664, "LDA": 0.651, "one-shot HSE06": 0.708, "HSE06": 0.703}, {"member": "ZrO2", "note": "A film that we count as having left this phase is 0.21 J/m² lower in r²SCAN+rVV10. ZrO2's free Pbcn crystal isn't quite a minimum in r²SCAN+rVV10. Any faces with which it leaves its phase are passed over, so its faces needn't be those that it has at other thicknesses.", "r²SCAN+rVV10": 0.889, "r²SCAN": 0.741, "PBEsol": 0.666, "LDA": 0.669, "one-shot HSE06": 0.684, "HSE06": 0.681}, {"member": "Hf0.5Zr0.5O2", "r²SCAN+rVV10": 0.84, "r²SCAN": 0.697, "PBEsol": 0.62, "LDA": 0.615, "one-shot HSE06": 0.662, "HSE06": 0.658}], "agreement": {"margin": 0.02, "all methods": {"on_each_member's_sign": {"agree": 3, "disagree": 0}, "on_each_pair's_order": {"agree": 2, "disagree": 0, "too_close_to_tell": 1}}, "r²SCAN against r²SCAN+rVV10": {"on_each_member's_sign": {"agree": 3, "disagree": 0}, "on_each_pair's_order": {"agree": 2, "disagree": 0, "too_close_to_tell": 1}, "mean_difference": -0.146, "mean_absolute_difference_as_percent_of_the_mean_size": 16.6, "mean_absolute_difference_in_changes_between_members_as_percent_of_their_mean_size": 8.5}, "PBEsol against r²SCAN+rVV10": {"on_each_member's_sign": {"agree": 3, "disagree": 0}, "on_each_pair's_order": {"agree": 2, "disagree": 0, "too_close_to_tell": 1}, "mean_difference": -0.226, "mean_absolute_difference_as_percent_of_the_mean_size": 25.8, "mean_absolute_difference_in_changes_between_members_as_percent_of_their_mean_size": 25.4}, "LDA against r²SCAN+rVV10": {"on_each_member's_sign": {"agree": 3, "disagree": 0}, "on_each_pair's_order": {"agree": 2, "disagree": 0, "too_close_to_tell": 1}, "mean_difference": -0.231, "mean_absolute_difference_as_percent_of_the_mean_size": 26.4, "mean_absolute_difference_in_changes_between_members_as_percent_of_their_mean_size": 47.5}, "one-shot HSE06 against r²SCAN+rVV10": {"on_each_member's_sign": {"agree": 3, "disagree": 0}, "on_each_pair's_order": {"agree": 2, "disagree": 0, "too_close_to_tell": 1}, "mean_difference": -0.191, "mean_absolute_difference_as_percent_of_the_mean_size": 21.8, "mean_absolute_difference_in_changes_between_members_as_percent_of_their_mean_size": 45.8}, "HSE06 against r²SCAN+rVV10": {"on_each_member's_sign": {"agree": 3, "disagree": 0}, "on_each_pair's_order": {"agree": 2, "disagree": 0, "too_close_to_tell": 1}, "mean_difference": -0.195, "mean_absolute_difference_as_percent_of_the_mean_size": 22.3, "mean_absolute_difference_in_changes_between_members_as_percent_of_their_mean_size": 44.1}}}, {"quantity": "the film's energy over the compound's usual crystal, against free H2O at 0 K, in meV per cation", "methods_and_checks": ["Single points, in VASP unless another code is named, on r²SCAN+rVV10 structures that the learned potential PET-MAD searched, at 0 K with static nuclei. One-shot HSE06 is HSE06's energy and levels on r²SCAN+rVV10's orbitals, without self-consistency. r²SCAN+rVV10's adsorption energies of water, with no vibrations, against 10 heats measured on oxides' powders: 39% off on average (our mark is 25%), and 10 are too large in size; the changes between them are 59% off (mark 50%), and 26 of 33 go the right way. This missed our marks. r²SCAN+rVV10's adsorption energies of water and ammonia, with no vibrations, against 6 from thermal desorption off single faces of TiO2 and MgO: 24% off on average (our mark is 25%), and 5 are too large in size; the changes between them are 40% off (mark 50%), and 6 of 6 go the right way. This met our marks. r²SCAN+rVV10's surface energies with water, against 7 measured on powders: 62% off on average (our mark is 25%), and 0 are too large in size; the changes between them are 92% off (mark 50%), and 13 of 17 go the right way. This missed our marks. A search with twice the effort, from another seed, found a lower form, by over 0.02 J/m², in 3 of 34 films with an ending or moved ions that keep their phase. The largest gain was 0.09 J/m², or 8% of their mean surface energy. The records give the forms so found, but a film with no such start may have missed as much."], "members": [{"member": "HfO2", "r²SCAN+rVV10": 381.9, "r²SCAN": 311.7, "PBEsol": 326.3, "LDA": 374.3, "one-shot HSE06": 271.4, "HSE06": 270.0}, {"member": "ZrO2", "note": "A film that we count as having left this phase is 0.21 J/m² lower in r²SCAN+rVV10. ZrO2's free Pbcn crystal isn't quite a minimum in r²SCAN+rVV10. Any faces with which it leaves its phase are passed over, so its faces needn't be those that it has at other thicknesses.", "r²SCAN+rVV10": 403.5, "r²SCAN": 343.6, "PBEsol": 355.2, "LDA": 394.5, "one-shot HSE06": 309.5, "HSE06": 312.3}, {"member": "Hf0.5Zr0.5O2", "r²SCAN+rVV10": 378.0, "r²SCAN": 311.8, "PBEsol": 328.3, "LDA": 374.7, "one-shot HSE06": 276.7, "HSE06": 277.5}], "agreement": {"margin": 3.0, "all methods": {"on_each_member's_sign": {"agree": 3, "disagree": 0}, "on_each_pair's_order": {"agree": 2, "disagree": 1}}, "r²SCAN against r²SCAN+rVV10": {"on_each_member's_sign": {"agree": 3, "disagree": 0}, "on_each_pair's_order": {"agree": 2, "disagree": 0, "too_close_to_tell": 1}, "mean_difference": -65.4, "mean_absolute_difference_as_percent_of_the_mean_size": 16.9, "mean_absolute_difference_in_changes_between_members_as_percent_of_their_mean_size": 40.4}, "PBEsol against r²SCAN+rVV10": {"on_each_member's_sign": {"agree": 3, "disagree": 0}, "on_each_pair's_order": {"agree": 2, "disagree": 0, "too_close_to_tell": 1}, "mean_difference": -51.2, "mean_absolute_difference_as_percent_of_the_mean_size": 13.2, "mean_absolute_difference_in_changes_between_members_as_percent_of_their_mean_size": 28.6}, "LDA against r²SCAN+rVV10": {"on_each_member's_sign": {"agree": 3, "disagree": 0}, "on_each_pair's_order": {"agree": 2, "disagree": 0, "too_close_to_tell": 1}, "mean_difference": -6.63, "mean_absolute_difference_as_percent_of_the_mean_size": 1.7, "mean_absolute_difference_in_changes_between_members_as_percent_of_their_mean_size": 22.4}, "one-shot HSE06 against r²SCAN+rVV10": {"on_each_member's_sign": {"agree": 3, "disagree": 0}, "on_each_pair's_order": {"agree": 2, "disagree": 1}, "mean_difference": -102.0, "mean_absolute_difference_as_percent_of_the_mean_size": 26.3, "mean_absolute_difference_in_changes_between_members_as_percent_of_their_mean_size": 64.7}, "HSE06 against r²SCAN+rVV10": {"on_each_member's_sign": {"agree": 3, "disagree": 0}, "on_each_pair's_order": {"agree": 2, "disagree": 1}, "mean_difference": -101.0, "mean_absolute_difference_as_percent_of_the_mean_size": 26.1, "mean_absolute_difference_in_changes_between_members_as_percent_of_their_mean_size": 81.2}}}, {"quantity": "the film's gap, in eV", "methods_and_checks": ["Single points, in VASP unless another code is named, on r²SCAN+rVV10 structures that the learned potential PET-MAD searched, at 0 K with static nuclei. One-shot HSE06 is HSE06's energy and levels on r²SCAN+rVV10's orbitals, without self-consistency. The crystals' ionisation energies in HSE06, one-shot or self-consistent, against 9 from photoemission on oxides and GaN: 7% off on average (our mark is 10%), and 3 are too large in size; the changes between them are 71% off (mark 50%), and 24 of 27 go the right way. This missed our marks. A search with twice the effort, from another seed, found a lower form, by over 0.02 J/m², in 3 of 34 films with an ending or moved ions that keep their phase. The largest gain was 0.09 J/m², or 8% of their mean surface energy. The records give the forms so found, but a film with no such start may have missed as much. With hydrogen on the faces, the levels depend on which of several nearly tied arrangements is lowest. In 33 of our first 94 watered films with several forms, those within 0.1 eV of each other differed by over 0.5 eV in the vacuum's step, and by up to 1.9 eV, or 30% of an ionisation energy. One-shot gaps are wider than self-consistent ones by 10% in TiO2, 32% in CeO2, and within 5% of them in our other compounds that had both."], "members": [{"member": "HfO2", "r²SCAN+rVV10": 4.88, "one-shot HSE06": 6.08, "HSE06": 5.97}, {"member": "ZrO2", "note": "A film that we count as having left this phase is 0.21 J/m² lower in r²SCAN+rVV10. ZrO2's free Pbcn crystal isn't quite a minimum in r²SCAN+rVV10. Any faces with which it leaves its phase are passed over, so its faces needn't be those that it has at other thicknesses.", "r²SCAN+rVV10": 4.54, "one-shot HSE06": 5.73, "HSE06": 5.64}, {"member": "Hf0.5Zr0.5O2", "r²SCAN+rVV10": 4.67, "one-shot HSE06": 5.89, "HSE06": 5.79}], "agreement": {"margin": 0.05, "all methods": {"on_each_member's_sign": {"agree": 3, "disagree": 0}, "on_each_pair's_order": {"agree": 3, "disagree": 0}}, "one-shot HSE06 against r²SCAN+rVV10": {"on_each_member's_sign": {"agree": 3, "disagree": 0}, "on_each_pair's_order": {"agree": 3, "disagree": 0}, "mean_difference": 1.2, "mean_absolute_difference_as_percent_of_the_mean_size": 25.6, "mean_absolute_difference_in_changes_between_members_as_percent_of_their_mean_size": 8.8}, "HSE06 against r²SCAN+rVV10": {"on_each_member's_sign": {"agree": 3, "disagree": 0}, "on_each_pair's_order": {"agree": 3, "disagree": 0}, "mean_difference": 1.1, "mean_absolute_difference_as_percent_of_the_mean_size": 23.5, "mean_absolute_difference_in_changes_between_members_as_percent_of_their_mean_size": 8.8}}}, {"quantity": "the crystal's ionisation energy through the film's faces, as their mean, in eV", "methods_and_checks": ["Single points, in VASP unless another code is named, on r²SCAN+rVV10 structures that the learned potential PET-MAD searched, at 0 K with static nuclei. One-shot HSE06 is HSE06's energy and levels on r²SCAN+rVV10's orbitals, without self-consistency. The crystals' ionisation energies in HSE06, one-shot or self-consistent, against 9 from photoemission on oxides and GaN: 7% off on average (our mark is 10%), and 3 are too large in size; the changes between them are 71% off (mark 50%), and 24 of 27 go the right way. This missed our marks. A search with twice the effort, from another seed, found a lower form, by over 0.02 J/m², in 3 of 34 films with an ending or moved ions that keep their phase. The largest gain was 0.09 J/m², or 8% of their mean surface energy. The records give the forms so found, but a film with no such start may have missed as much. With hydrogen on the faces, the levels depend on which of several nearly tied arrangements is lowest. In 33 of our first 94 watered films with several forms, those within 0.1 eV of each other differed by over 0.5 eV in the vacuum's step, and by up to 1.9 eV, or 30% of an ionisation energy. One-shot gaps are wider than self-consistent ones by 10% in TiO2, 32% in CeO2, and within 5% of them in our other compounds that had both."], "members": [{"member": "HfO2", "r²SCAN+rVV10": 6.75, "one-shot HSE06": 7.5, "HSE06": 7.52}, {"member": "ZrO2", "note": "A film that we count as having left this phase is 0.21 J/m² lower in r²SCAN+rVV10. ZrO2's free Pbcn crystal isn't quite a minimum in r²SCAN+rVV10. Any faces with which it leaves its phase are passed over, so its faces needn't be those that it has at other thicknesses.", "r²SCAN+rVV10": 6.49, "one-shot HSE06": 7.23, "HSE06": 7.25}, {"member": "Hf0.5Zr0.5O2", "r²SCAN+rVV10": 6.63, "one-shot HSE06": 7.38, "HSE06": 7.4}], "agreement": {"margin": 0.05, "all methods": {"on_each_member's_sign": {"agree": 3, "disagree": 0}, "on_each_pair's_order": {"agree": 3, "disagree": 0}}, "one-shot HSE06 against r²SCAN+rVV10": {"on_each_member's_sign": {"agree": 3, "disagree": 0}, "on_each_pair's_order": {"agree": 3, "disagree": 0}, "mean_difference": 0.747, "mean_absolute_difference_as_percent_of_the_mean_size": 11.3, "mean_absolute_difference_in_changes_between_members_as_percent_of_their_mean_size": 3.8}, "HSE06 against r²SCAN+rVV10": {"on_each_member's_sign": {"agree": 3, "disagree": 0}, "on_each_pair's_order": {"agree": 3, "disagree": 0}, "mean_difference": 0.767, "mean_absolute_difference_as_percent_of_the_mean_size": 11.6, "mean_absolute_difference_in_changes_between_members_as_percent_of_their_mean_size": 3.8}}}, {"quantity": "the energy of the change from the bare film, against free H2O at 0 K, in eV for each (H2O taken up)", "methods_and_checks": ["Single points, in VASP unless another code is named, on r²SCAN+rVV10 structures that the learned potential PET-MAD searched, at 0 K with static nuclei. One-shot HSE06 is HSE06's energy and levels on r²SCAN+rVV10's orbitals, without self-consistency. r²SCAN+rVV10's adsorption energies of water, with no vibrations, against 10 heats measured on oxides' powders: 39% off on average (our mark is 25%), and 10 are too large in size; the changes between them are 59% off (mark 50%), and 26 of 33 go the right way. This missed our marks. r²SCAN+rVV10's adsorption energies of water and ammonia, with no vibrations, against 6 from thermal desorption off single faces of TiO2 and MgO: 24% off on average (our mark is 25%), and 5 are too large in size; the changes between them are 40% off (mark 50%), and 6 of 6 go the right way. This met our marks. r²SCAN+rVV10's surface energies with water, against 7 measured on powders: 62% off on average (our mark is 25%), and 0 are too large in size; the changes between them are 92% off (mark 50%), and 13 of 17 go the right way. This missed our marks. A search with twice the effort, from another seed, found a lower form, by over 0.02 J/m², in 3 of 34 films with an ending or moved ions that keep their phase. The largest gain was 0.09 J/m², or 8% of their mean surface energy. The records give the forms so found, but a film with no such start may have missed as much."], "members": [{"member": "HfO2", "r²SCAN+rVV10": -1.957, "r²SCAN": -1.821, "PBEsol": -1.751, "LDA": -2.125, "one-shot HSE06": -1.646, "HSE06": -1.646}, {"member": "Hf0.5Zr0.5O2", "r²SCAN+rVV10": -1.928, "r²SCAN": -1.794, "PBEsol": -1.716, "LDA": -2.088, "one-shot HSE06": -1.623, "HSE06": -1.623}], "agreement": {"margin": 0.03, "all methods": {"on_each_member's_sign": {"agree": 2, "disagree": 0}, "on_each_pair's_order": {"agree": 0, "disagree": 0, "too_close_to_tell": 1}}, "r²SCAN against r²SCAN+rVV10": {"on_each_member's_sign": {"agree": 2, "disagree": 0}, "on_each_pair's_order": {"agree": 0, "disagree": 0, "too_close_to_tell": 1}, "mean_difference": 0.135, "mean_absolute_difference_as_percent_of_the_mean_size": 6.9, "mean_absolute_difference_in_changes_between_members_as_percent_of_their_mean_size": null}, "PBEsol against r²SCAN+rVV10": {"on_each_member's_sign": {"agree": 2, "disagree": 0}, "on_each_pair's_order": {"agree": 0, "disagree": 0, "too_close_to_tell": 1}, "mean_difference": 0.209, "mean_absolute_difference_as_percent_of_the_mean_size": 10.8, "mean_absolute_difference_in_changes_between_members_as_percent_of_their_mean_size": null}, "LDA against r²SCAN+rVV10": {"on_each_member's_sign": {"agree": 2, "disagree": 0}, "on_each_pair's_order": {"agree": 0, "disagree": 0, "too_close_to_tell": 1}, "mean_difference": -0.164, "mean_absolute_difference_as_percent_of_the_mean_size": 8.4, "mean_absolute_difference_in_changes_between_members_as_percent_of_their_mean_size": null}, "one-shot HSE06 against r²SCAN+rVV10": {"on_each_member's_sign": {"agree": 2, "disagree": 0}, "on_each_pair's_order": {"agree": 0, "disagree": 0, "too_close_to_tell": 1}, "mean_difference": 0.308, "mean_absolute_difference_as_percent_of_the_mean_size": 15.9, "mean_absolute_difference_in_changes_between_members_as_percent_of_their_mean_size": null}, "HSE06 against r²SCAN+rVV10": {"on_each_member's_sign": {"agree": 2, "disagree": 0}, "on_each_pair's_order": {"agree": 0, "disagree": 0, "too_close_to_tell": 1}, "mean_difference": 0.308, "mean_absolute_difference_as_percent_of_the_mean_size": 15.9, "mean_absolute_difference_in_changes_between_members_as_percent_of_their_mean_size": null}}}, {"quantity": "the mean surface stress, in N/m", "methods_and_checks": ["Single points, in VASP unless another code is named, on r²SCAN+rVV10 structures that the learned potential PET-MAD searched, at 0 K with static nuclei. One-shot HSE06 is HSE06's energy and levels on r²SCAN+rVV10's orbitals, without self-consistency. It hasn't been checked against measurements. A search with twice the effort, from another seed, found a lower form, by over 0.02 J/m², in 3 of 34 films with an ending or moved ions that keep their phase. The largest gain was 0.09 J/m², or 8% of their mean surface energy. The records give the forms so found, but a film with no such start may have missed as much."], "members": [{"member": "HfO2", "r²SCAN+rVV10": 0.11}, {"member": "ZrO2", "note": "A film that we count as having left this phase is 0.21 J/m² lower in r²SCAN+rVV10. ZrO2's free Pbcn crystal isn't quite a minimum in r²SCAN+rVV10. Any faces with which it leaves its phase are passed over, so its faces needn't be those that it has at other thicknesses.", "r²SCAN+rVV10": -0.74}, {"member": "Hf0.5Zr0.5O2", "r²SCAN+rVV10": -0.03}]}]}